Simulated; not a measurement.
{"formula": "LuPt2Cu3", "space_group": "R3m", "property": "relaxed structure and formation energy", "method": {"name": "r²SCAN", "program": "our DFT code", "known_error": "On alloys and other crystals with few anions or none in our tests, it missed measured formation enthalpies by 0.05 eV per atom and volumes by 1.5% on average. Its competing phases and elements may have used any of our builds. Put on one zero, their energies agreed within 0.13 meV per atom in nine of ten, but about one magnetic run in fifty ended in another state."}, "notes": ["A learned potential took the relaxation's first steps, and DFT finished it. No distortion of lower symmetry was looked for, except any that an order of spins or orbitals brings, so the crystal may be unstable against one.", "The values with spin–orbit coupling rest on a further run, with no atom moved. All the others leave it out. In our tests on six compounds, our DFT code and VASP differed by 0.01 eV per atom on average in the coupling's effect on the formation energy.", "The hull is built from a list of measured and predicted phases of these elements, in the same method. Most of those were relaxed by a learned potential and then loosely by DFT, which in a few left the potential's cell as it was.", "In our tests the cohesive energies of 22 transition metals missed by 0.4 eV per atom on average, and a compound carries its elements' errors in proportion.", "The states at the Fermi level are averaged over about 0.1 eV.", "A label such as Pt1 counts that element's sites, in the structure's order.", "The formation energy is relative to hcp Lu (ferromagnetic in r²SCAN, unlike the real metal; the moments lower that metal by about 25 meV per Lu atom), fcc Pt and fcc Cu.", "Our list of phases has no other structure of this formula, so none was compared."], "structure": {"cell": {"a": 4.917, "c": 12.764}, "sites": [["Lu", "3a", 0, 0, 0], ["Pt", "3a", 0, 0, 0.2286], ["Pt", "3a", 0, 0, 0.6311], ["Cu", "9b", 0.1662, 0.8338, 0.4644]], "relaxed_in": "r²SCAN", "before_relaxation": {"source": "a calculated one, made by putting other elements into a structure from the Materials Project or the Crystallography Open Database and relaxing it with the learned potential PET-OMat", "space_group": "R3m", "cell": {"a": 4.946, "c": 12.875}, "sites": [["Lu", "3a", 0, 0, 0], ["Pt", "3a", 0, 0, 0.2276], ["Pt", "3a", 0, 0, 0.632], ["Cu", "9b", 0.1665, 0.8335, 0.465]]}}, "values": {"formation_energy_eV_per_atom": -0.589, "energy_above_hull_meV_per_atom": 33, "cohesive_energy_eV_per_atom": 5.15, "band_gap_eV": 0.0, "states_at_fermi_level_per_eV_per_atom": 0.3, "unenhanced_sommerfeld_coefficient_mJ_per_K2_per_mol_of_atoms": 0.71, "density_g_per_cm3": 14.09, "volume_Å3_per_atom": 14.85, "magnetic_order": "none", "formation_energy_with_spin_orbit_eV_per_atom": -0.57, "band_gap_with_spin_orbit_eV": 0.0, "states_at_fermi_level_with_spin_orbit_per_eV_per_atom": 0.34, "dimensions_of_bonding": 3, "is_polar": true, "nearest_neighbours_Å": {"Cu–Cu": 2.45, "Pt–Cu": 2.56, "Lu–Pt": 2.88}, "neighbours": {"Lu": "7 Pt (3 at 2.88, 1 at 2.92 and 3 at 3.14 Å) and 9 Cu (3 at 2.95 and 6 at 2.97 Å)", "Pt1": "9 Cu (6 at 2.76 and 3 at 3.33 Å), 4 Lu (1 at 2.92 and 3 at 3.14 Å) and 3 Pt at 2.97 Å", "Pt2": "6 Cu at 2.56 Å, 3 Lu at 2.88 Å and 3 Pt at 2.97 Å [icosahedron]", "Cu": "4 Cu (2 at 2.45 and 2 at 2.47 Å), 5 Pt (2 at 2.56, 2 at 2.76 and 1 at 3.33 Å) and 3 Lu (1 at 2.95 and 2 at 2.97 Å) [icosahedron]"}, "lowest_mixture_of_other_formulas": [{"formula": "LuPt2Cu", "space_group": "P4/mmm", "share_of_atoms": 0.667, "formation_energy_eV_per_atom": -0.934, "structure_is_from": "Alexandria"}, {"formula": "Cu", "share_of_atoms": 0.333}], "energy_above_that_mixture_meV_per_atom": 33}, "notes_on_the_results": {"notes": ["No lower state came from starting with parallel or opposed spins."]}, "run_times": {"relaxation_and_ground_state": ["The learned potential PET-MAD, first guess at the structure, which DFT may not use (6 atoms): 10 s on 4 vCPUs (Intel Xeon).", "Our DFT code, r²SCAN single point, 10 runs: from 8 s (6 atoms, 432 k-points, light settings) to 28 s (12 atoms, 196 k-points, spin-polarised, light settings) on 4 vCPUs (Intel Xeon), summing to 2.4 min.", "Our DFT code, r²SCAN single point, 2 runs (12 atoms, spin-polarised, light settings): 17 s (216 k-points) and 25 s (256 k-points) on 16 vCPUs (Intel Xeon).", "Our DFT code, r²SCAN relaxation (6 atoms, 432 k-points, 6 steps): 20 s on 4 vCPUs (Intel Xeon).", "Our DFT code, r²SCAN relaxation (6 atoms, 1,024 k-points, 4 steps): 10 s on 16 vCPUs (Intel Xeon).", "Our DFT code, r²SCAN single point with band energies (6 atoms, 8×8×8 k-mesh, bands at 278 k-points): 42 s on 4 vCPUs (Intel Xeon).", "Our DFT code, r²SCAN single point with density of states (6 atoms, 6×6×6 k-mesh, 12×12×12 k-mesh for the density of states): 35 s on 4 vCPUs (Intel Xeon).", "Our DFT code, r²SCAN+SOC single point with density of states (6 atoms, 6×6×6 k-mesh, 12×12×12 k-mesh for the density of states): 33 s on 16 vCPUs (Intel Xeon).", "Together these used 39 vCPU-minutes."]}}